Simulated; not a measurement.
{"formula": "ZrRhIr", "space_group": "P6_3/mmc", "property": "orbital make-up of the electronic states", "method": {"name": "r²SCAN, with Löwdin's projections of the states", "program": "our DFT code", "known_error": "In our tests on 61 crystals, our DFT code and VASP agreed within 0.05 eV on a centre and 1 point on a share nine times in ten, but another choice of orbitals often changes a share by 10 to 60% of itself, and typically moves a centre by 0.1 eV, or by 0.3 for an early metal's d and 0.7 for a metal's p."}, "notes": ["Our DFT code projects the states on free atoms' orbitals, made orthogonal by Löwdin's method, and our own script averages over energy, so counts and shares are approximate.", "A shell's centre is the mean energy of the middle 80% of its filled states, over all its element's atoms, and its marks are the means around their 10% and 90% points. Its count includes its share of the bonds, so a formally empty shell has one too.", "Energies are from the Fermi level, and states are counted down to −12 eV, or −17 for Zr 4d. A shell may have gaps between its marks, so its centre is a mean and needn't be a level. Weight in a distant band can pull a mark far out, and the centre too.", "Densities of states are of both spins, and are converged to about 5%, except beside narrow peaks and in dips. Those at the Fermi level are averaged over about 0.1 eV, so beside a steep edge they take in its tail.", "The rest of the states lies in shells that aren't named, such as most elements' outer s, or in no orbital, as between the atoms. Most metals' empty p shells aren't projected on, so their neighbours' counts and shares take in part of that weight.", "These states are calculated without spin–orbit coupling, which would split Ir 5d."], "structure": {"cell": {"a": 4.493, "c": 5.523}, "sites": [["Zr", "2c", "1/3", "2/3", 0.25], ["Rh", "2d", "1/3", "2/3", 0.75], ["Ir", "2a", 0, 0, 0]], "relaxed_in": "r²SCAN", "starting_structure": "a calculated one from the Alexandria database"}, "values": {"filled_shells": {"Zr 4d": {"electrons_per_atom": 2.9, "centre_eV": -3.15, "lower_mark_eV": -5.4, "upper_mark_eV": -0.9}, "Rh 4d": {"electrons_per_atom": 8.3, "centre_eV": -2.91, "lower_mark_eV": -4.8, "upper_mark_eV": -1.2}, "Ir 5d": {"electrons_per_atom": 8.0, "centre_eV": -2.93, "lower_mark_eV": -4.9, "upper_mark_eV": -1.0}}, "states_at_the_fermi_level_per_eV_per_atom": 0.63, "mean_states_per_eV_per_atom_in_ranges_from_the_fermi_level": {"−1.5 to 0 eV": 0.88, "−0.3 to 0 eV": 0.45, "0 to 0.3 eV": 0.75, "0 to 1.5 eV": 0.48}, "shares_at_the_fermi_level_percent": {"Ir 5d": 32, "Rh 4d": 28, "Zr 4d": 19, "the rest": 20}, "states_at_the_fermi_level_per_eV_per_atom_of_its_element": {"Zr 4d": 0.36, "Rh 4d": 0.54, "Ir 5d": 0.61}}, "ground_state": {"method": "r²SCAN", "program": "our DFT code", "energy_above_hull_meV_per_atom": 57, "magnetic_order": "none"}, "notes_on_the_results": {"notes": ["Within 1.5 eV of the Fermi level the density of states, per eV and atom and averaged over about 0.1 eV, is highest (2.04) at the lower end of that range. Within 1.5 eV of the Fermi level it is lowest (0.17) at +1.30 eV."]}, "run_times": {"this_property": ["Our DFT code, r²SCAN single point with density of states (6 atoms, 567 k-points, 3,468-point k-mesh for the density of states): 51 s on 4 vCPUs (Intel Xeon)."]}}